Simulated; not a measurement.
{"formula": "Zr2Ni3Si", "space_group": "P6_3/mmc", "property": "relaxed structure and formation energy", "method": {"name": "r²SCAN", "program": "dft", "known_error": "On alloys and other crystals with few anions or none in our tests, it missed measured formation enthalpies by 0.05 eV per atom and volumes by 1.5% on average. Its competing phases and elements may have used any of our builds. Put on one zero, their energies agreed within 0.13 meV per atom in nine of ten, but about one magnetic run in fifty ended in another state."}, "notes": ["A learned potential took the relaxation's first steps, and DFT finished it. No distortion of lower symmetry was looked for, except any that an order of spins or orbitals brings, so the crystal may be unstable against one.", "The hull is built from a list of measured and predicted phases of these elements, in the same method. Most of those were relaxed by a learned potential and then loosely by DFT, which in a few left the potential's cell as it was.", "In our tests the cohesive energies of 22 transition metals missed by 0.4 eV per atom on average, and a compound carries its elements' errors in proportion.", "The states at the Fermi level are averaged over about 0.1 eV.", "The formation energy is relative to ω-Zr (lower in r²SCAN than its usual form), ferromagnetic fcc Ni and diamond Si.", "Our list of phases has no other structure of this formula, so none was compared.", "The relaxed crystal is itself among the listed phases, one from the Materials Project."], "values": {"formation_energy_eV_per_atom": -0.639, "energy_above_hull_meV_per_atom": 52, "cohesive_energy_eV_per_atom": 5.64, "band_gap_eV": 0.0, "states_at_fermi_level_per_eV_per_atom": 0.77, "unenhanced_sommerfeld_coefficient_mJ_per_K2_per_mol_of_atoms": 1.81, "density_g_per_cm3": 7.65, "volume_Å3_per_atom": 13.98, "magnetic_order": "none", "dimensions_of_bonding": 3, "is_polar": false, "nearest_neighbours_Å": {"Ni–Si": 2.42, "Zr–Ni": 2.76}, "neighbours": {"Zr": "9 Ni (3 at 2.76 and 6 at 2.93 Å), 3 Si at 2.92 Å and 4 Zr (3 at 3.00 and 1 at 3.05 Å)", "Ni": "2 Si at 2.42 Å, 4 Ni (2 at 2.49 and 2 at 2.51 Å) and 6 Zr (2 at 2.76 and 4 at 2.93 Å) [icosahedron]", "Si": "6 Ni at 2.42 Å and 6 Zr at 2.92 Å [icosahedron]"}, "shortest_distances_of_other_pairs_Å": {"Si–Si": 3.87}, "lowest_mixture_of_other_formulas": [{"formula": "ZrNiSi", "space_group": "Pnma", "share_of_atoms": 0.5, "formation_energy_eV_per_atom": -0.936, "structure_is_from": "the Materials Project"}, {"formula": "ZrNi3", "space_group": "P6_3/mmc", "share_of_atoms": 0.333, "formation_energy_eV_per_atom": -0.441, "structure_is_from": "the Materials Project"}, {"formula": "ZrNi", "space_group": "Cmcm", "share_of_atoms": 0.167, "formation_energy_eV_per_atom": -0.456, "structure_is_from": "the Materials Project"}], "energy_above_that_mixture_meV_per_atom": 52}, "structure": {"cell": {"a": 5.001, "c": 7.748}, "sites": [["Zr", "4f", "1/3", "2/3", 0.0534], ["Ni", "6h", 0.8328, 0.6656, 0.25], ["Si", "2a", 0, 0, 0]], "relaxed_in": "r²SCAN", "before_relaxation": {"source": "a calculated one from the Materials Project", "space_group": "P6_3/mmc", "cell": {"a": 5.018, "c": 7.829}, "sites": [["Zr", "4f", "1/3", "2/3", 0.0544], ["Ni", "6h", 0.8327, 0.6654, 0.25], ["Si", "2a", 0, 0, 0]]}}, "notes_on_the_results": {"notes": ["No lower state came from starting with parallel or opposed spins."]}, "run_times": {"relaxation_and_ground_state": ["The learned potential PET-OMat, first guess at the structure, which DFT may not use (12 atoms): 8 s on 4 vCPUs (AMD EPYC).", "r²SCAN single point, 12 runs: from 5 s (12 atoms, 245 k-points, light settings) to 58 s (24 atoms, 120 k-points, spin-polarised, light settings) on 4 vCPUs, summing to 4.8 min.", "r²SCAN relaxation (12 atoms, 320 k-points, 5 steps): 15 s on 4 vCPUs (AMD EPYC 9R45).", "r²SCAN single point with band energies (12 atoms, 320 k-points, bands at 129 k-points): 18 s on 4 vCPUs (AMD EPYC 9R45).", "Together these used 22 vCPU-minutes."]}}